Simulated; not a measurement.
{"formula": "UPt5", "space_group": "F-43m", "property": "altermagnetism and spin splitting", "method": {"name": "r²SCAN", "program": "dft", "known_error": "Its classing of a given order agreed with a second analysis for all 137 antiferromagnets in our tests, so it is as sure as the calculated order and structure."}, "notes": ["The values leave out spin–orbit coupling.", "The remaining notes are on the crystal's structure and ground state.", "A partly filled 5f shell has several states in r²SCAN, and a calculation can end in one that is up to 0.1 eV per atom above the lowest, with another gap and another ranking of the magnetic orders. In our tests, r²SCAN's volumes for metals with moments on uranium ran from 4% too small to 7% too large.", "The moments on uranium are the spins alone, without the orbital moment, which opposes the spin and is usually as large or larger. The real moments on uranium, and their order, may be quite different, and in many such metals they vanish.", "DFT can miss strong correlation in the 5f bands of uranium, so the real states at the Fermi level may be quite different.", "r²SCAN can give a metal moments that are too large, or that the real one lacks, and can choose the wrong order."], "caution": "The crystal's structure or ground state is in some doubt; see the notes after the results.", "values": {"is_altermagnet": false, "largest_spin_moment_within_a_sphere_μB": 1.71}, "structure": {"cell": {"a": 7.476}, "sites": [["U", "4a", 0, 0, 0], ["Pt", "4c", 0.25, 0.25, 0.25], ["Pt", "16e", 0.6245, 0.6245, 0.6245]], "relaxed_in": "r²SCAN", "starting_structure": "a calculated one from the Materials Project"}, "ground_state": {"method": "r²SCAN", "program": "dft", "energy_above_hull_meV_per_atom": 0, "magnetic_order": "antiferromagnetic", "kind_of_order_is_decided_in_this_method": false}, "notes_on_the_results": {"notes": ["In the calculated order, spins are opposed in 2/3 of the U–U pairs at 5.29 Å and in 1/3 at 7.48 Å. The real crystal's pattern can be another.", "It isn't an altermagnet, since a translation takes one spin's atoms to the other's, which makes the two spins' bands the same at every k-point. None of the orders that were searched is one.", "The remaining notes are on the crystal's structure and ground state.", "The magnetic order is undecided, since the states that were compared may fill their orbitals differently."]}}